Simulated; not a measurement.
{"formula": "Ni5Pt7", "space_group": "Pmmm", "property": "electric field gradients and quadrupole couplings", "method": {"name": "r²SCAN", "program": "our DFT code", "known_error": "These runs use our DFT code's usual PAW data, as the ground state did."}, "notes": ["The gradients are for atoms at rest. Vzz is the tensor's principal value of largest size. A coupling is the size of eQVzz/h, for the isotope's tabulated quadrupole moment Q (Stone, IAEA, INDC(NDS)-0833, 2021). A site's number counts its element's sites in the structure's order.", "Spin–orbit coupling is left out, which can move the gradients at and beside Pt. In our tests it moved some heavy elements' by next to nothing, and Bi's in Bi₂Se₃ by over half.", "The gradients are those of the magnetic state, whose order, uneven filling of the orbitals or slight distortion can give a site a gradient or an asymmetry that the structure's symmetry forbids. Where it makes a site's atoms differ, the largest is given. An NQR line leaves out the hyperfine field of that order, which would split it.", "The remaining notes are on the crystal's structure and ground state.", "r²SCAN can give a metal moments that are too large, or that the real one lacks, and can choose the wrong order."], "caution": "Some of these results are doubtful; see the notes after them.", "structure": {"cell": {"a": 2.713, "b": 7.573, "c": 8}, "sites": [["Ni", "1a", 0, 0, 0], ["Ni", "2p", 0.5, 0.2592, 0.5], ["Ni", "2r", 0, 0.5, 0.3511], ["Pt", "1e", 0, 0.5, 0], ["Pt", "2q", 0, 0, 0.3355], ["Pt", "4v", 0.5, 0.2555, 0.1761]], "relaxed_in": "r²SCAN", "starting_structure": "a calculated one from the Alexandria database"}, "values": {"sites": {"Ni1": {"Vzz_1e21_V_per_m2": -4.13, "asymmetry": 0.63, "isotope": "61Ni", "quadrupole_coupling_size_MHz": 16.2, "highest_NQR_line_MHz": 8.62}, "Ni2": {"Vzz_1e21_V_per_m2": 2.44, "asymmetry": 0.72, "isotope": "61Ni", "quadrupole_coupling_size_MHz": 9.56, "highest_NQR_line_MHz": 5.18}, "Ni3": {"Vzz_1e21_V_per_m2": -2.15, "asymmetry": 0.46, "isotope": "61Ni", "quadrupole_coupling_size_MHz": 8.44, "highest_NQR_line_MHz": 4.37}, "Pt1": {"Vzz_1e21_V_per_m2": 3.78, "asymmetry": 0.7, "Vzz_axis": "along c (towards a neighbouring Ni)"}, "Pt2": {"Vzz_1e21_V_per_m2": 1.39, "asymmetry": 0.15, "Vzz_axis": "along b"}, "Pt3": {"Vzz_1e21_V_per_m2": 4.95, "asymmetry": 0.02, "Vzz_axis": "at 50° to its shortest bond (to Ni)"}}}, "ground_state": {"method": "r²SCAN", "program": "our DFT code", "energy_above_hull_meV_per_atom": 78, "magnetic_order": "ferromagnetic"}, "notes_on_the_results": {"notes": ["At Pt1, a coarser mesh of k-points changes the gradient by 6%.", "At Pt2, a coarser mesh of k-points changes the gradient by 19%.", "By Löwdin's projections in our DFT code, Pt1's d orbitals hold 8.92 electrons, and dxy + dx²−y² − (dxz + dyz)/2 − dz² is −0.08, with z along the axis of Vzz; Pt2's d orbitals hold 8.98 electrons, and dxy + dx²−y² − (dxz + dyz)/2 − dz² is 0.00, with z along the axis of Vzz; Pt3's d orbitals hold 9.01 electrons, and dxy + dx²−y² − (dxz + dyz)/2 − dz² is −0.12, with z along the axis of Vzz. These counts move charge from anions to cations, so they compare only between sites with like neighbours, and to about 0.03 electron. A positive imbalance makes Vzz more positive, but uneven p orbitals, which aren't counted, often outweigh it.", "The gradient at Pt1, Pt2 and Pt3 is what is left of large parts that cancel.", "The gradient at Ni1, Ni2 and Ni3 is less sure than the known error says. In our repeats of gradients over 0.3 × 10²¹ V/m² that passed our other checks, our DFT code's and VASP's sizes differed by over a quarter at 17 of 48 sites of Ni, against 4% of the sites of most other elements.", "At Ni1, Ni2 and Ni3, a coarser mesh of k-points may change the gradient by up to a quarter, or by 0.04 × 10²¹ V/m² where it is small.", "We haven't compared a gradient at Pt1, Pt2 and Pt3 with measurement, so the known error doesn't cover it.", "The remaining notes are on the crystal's structure and ground state.", "Another structure of this formula, one from Alexandria in space group C2/m, lies 32 meV per atom below the crystal."]}, "run_times": {"this_property": ["Our DFT code, r²SCAN single point with electric field gradients (12 atoms, 1,176 k-points, spin-polarised): 71 s on 16 vCPUs (Intel Xeon).", "Our DFT code, r²SCAN single point with electric field gradients on a coarser k-mesh as a check (12 atoms, 550 k-points, spin-polarised): 1.7 min on 16 vCPUs (Intel Xeon).", "Our DFT code, r²SCAN single point (12 atoms, 550 k-points, spin-polarised): 97 s on 16 vCPUs (Intel Xeon).", "Together these used 72 vCPU-minutes."]}}